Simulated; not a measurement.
{"property": "capture of carriers at a defect's level", "host": "zinc-blende GaAs", "formula": "GaAs", "space_group": "F-43m", "defect": "B on a site of Ga next to O on a site of As", "symbol": "B_Ga–O_As", "level": "(+1/0)", "series": ["Capture at the levels of B_Ga–O_As in zinc-blende GaAs", "Capture at the (+1/0) level of B_Ga in zinc-blende GaAs, alone and with a neighbouring defect", "Capture at the (+1/0) level of O_As in zinc-blende GaAs, alone and with a neighbouring defect"], "method": "Every value is calculated by DFT, and not measured, in our plane-wave PAW DFT code. Each is under its method's name: the screened hybrid HSE06; DD-r²SCAN, which is r²SCAN with a share of 1/ε∞ = 0.086 of unscreened exact exchange; the middle-range hybrid HISS; or plain r²SCAN, whose gap is too narrow. The cell has 216 sites, on r²SCAN's lattice, with one mean-value k-point and smooth cutoffs centred on 510 eV (HSE06 and HISS) and 540 eV (DD-r²SCAN and r²SCAN). The defect's runs and the band edges take large frozen cores for As. Each charge's start came from a search of many sites, shapes and spins in r²SCAN and HSE06, on an earlier build. HSE06 relaxed those starts. To find two states that a downhill path joins, one charge's structure is then given the other charge and relaxed. Each method relaxed both states at those spins, and followed each along the line through the minima, with closed shells kept unpolarised. Lower electronic states were searched for at both minima's structures, and not at the other points. The points take a looser SCF tolerance than the default, which moved a test's energy by under 0.2 meV. Where the carrier leaves its orbital on the defect, the difference of the two curves is extended as a straight line. Levels have Kumagai and Oba's correction (Phys. Rev. B 89, 195205), and count from that method's own band edges. The ions beyond the cell are added, as a second vibration that a point charge displaces, to the relaxation energies, Huang–Rhys factors, light, barriers and cross-sections. Cross-sections follow Alkauskas, Yan and Van de Walle (Phys. Rev. B 90, 075202), on each method's anharmonic curves. All take HSE06's electron–phonon coupling with the bands within 26 meV of the edge, uncorrected for the cell's charge, and a point charge's Sommerfeld factor at HSE06's harmonic mean mass. That analysis is by our own code. There is no spin–orbit coupling, dispersion term, vibrational entropy or narrowing of the gap by vibrations.", "lab_check": {"result": "This kind missed most of the marks that were set before it was compared with measurements. Only its levels passed. The figures are HSE06's, mostly for Si, Ge and GaN, and no gate oxide or silicon nitride was checked.", "levels": "Passed in HSE06 and DD-r²SCAN, and missed in the other two. 55 of 57 were found, and missed by 0.13 eV on average (10% of the gap), and by up to 0.67. DD-r²SCAN's missed by 0.13, HISS's by 0.18 and r²SCAN's by 0.28. Differences within a host missed by 0.14 eV, which is 90% of their mean size, though those over 0.2 eV had the right sign in 93% of pairs. The only three in oxides (Ga₂O₃ and ZnO) were all about 0.4 eV too shallow (34 to 71% of their depth). HSE06's gaps of GaN and AlN are 8% too narrow, and the other hybrids' 5 to 16% too wide. Oxides' gaps may be further off.", "relaxation_energies": "Missed. 20 were too large by 0.17 eV on average (53% of the measured mean), as an offset and not a factor, and the other hybrids' were larger still. In GaN about 0.07 eV of that comes from how the measured ones are defined. Changes within a host were good to 28%, and those over 0.1 eV had the right sign in 96% of pairs. Ten phonon energies were 37% too low, largely as they leave out the ions beyond the cell.", "light": "Missed. All 16 energies were too low, by 0.45 eV on average (17%; DD-r²SCAN's missed by 12% and HISS's by 11%) and by up to 1.3 in ZnO, though changes over 0.2 eV within a host all had the right sign. Ten widths in GaN were within 11% on average, but their order was unreliable.", "cross_sections": "Missed badly. 30 of 44 got a value. The 16 that release under three times their relaxation energy were off by a median factor of 10, and by up to 10⁵. The other 14 were off by a median factor of about 6,000, and by up to 10¹⁰ or more, nearly all too low, as were all 7 at attractive centres.", "barriers": "Missed. The cross-sections' own had a value for only 11, which missed by 0.02 eV on average, or as much as their size. Of the 16 classical barriers on the curves, 8 were under 0.1 eV, and the rest were 0.12 to 2.3 eV. So a high barrier or a small cross-section here doesn't show that the real capture is slow."}, "known_error": "A random sample, of 69 levels of 25 defects, was repeated in HSE06 in a cell about twice as large, at one k-point. In gaps over 2 eV the levels moved by 0.3% of the gap on average, the relaxation energies by 1.5% of their mean and the barriers by 5% of theirs. In narrower gaps those were 1.3%, 7% and 27%, the last mostly in a few cases. Cross-sections typically moved under twofold, but at worst by over 10⁵ (in Ge). By the later, fuller set of those repeats, about one in nine distances between the minima, and one in seven Huang–Rhys factors, moved by 10% or more. Searching 26 crossings in all coordinates changed their barriers by about 20% of their mean, and lowered 5 by over 0.1 eV. In a small cell, VASP's HSE06 repeated 172 sums of the two relaxation energies to 0.3% of their mean in the wider gaps, and to 0.5% in the narrower. In one more it ended in another electronic state, and was 55% higher. A barrier that rests on an extended curve is rough. Searching 61 defects again, with three times the random moves, found a lower state at 7 of their 183 stable charges (4%).", "definitions": "Q is the mass-weighted distance along the straight line from the higher charge's minimum (x = 0) to the lower's (x = 1). A charge's relaxation energy is its energy at the other's structure above its own minimum. Its phonon energy is from the cell's curvature along Q about that minimum, and its Huang–Rhys factor counts the phonons in its relaxation. A barrier on the curves is the least classical energy at which the two states meet, with the carrier at its band's edge. Tunnelling or a crossing off the line can make a real activation energy far lower, and a repulsive centre's field adds to it. Marcus's is (released − λ)²/4λ, for the mean relaxation energy λ, where the two are within twofold. A capture is inverted if it releases more than the final charge's relaxation energy. Light's energies are vertical ones, between the level and that band's edge. They're given where they lie in the gap and both charges keep the carrier on the defect, and don't show that it glows. A width is at half height, for a Gaussian. It takes one vibration along the line for all those in the cell, and so is narrower than they would give wherever soft and stiff ones both take part. A cross-section is for direct capture by many phonons alone, into one final structure, and is the coefficient over √(3kT/m), with the density-of-states mass. It leaves out capture through excited or hydrogen-like states, other vibrations, Auger capture and light, so a real one can be far larger. The carrier is taken to be in its band, though many oxides trap holes by themselves. A host's atom between the sites, with an empty site beside it, has sometimes just swung aside by about 1 Å, with its bonds whole. A small v is a vacancy.", "notes_with_values_in_HSE06_unless_they_name_another_method": ["Some of these results are doubtful; see the notes after them."], "band_gap_eV": {"HSE06": 1.35, "DD-r²SCAN": 1.35, "HISS": 1.72, "r²SCAN": 0.96}, "level_above_valence_band_eV": {"HSE06": 1.01, "DD-r²SCAN": 0.93, "HISS": 1.2, "r²SCAN": 0.69}, "distance_between_the_minima_u½Å": {"HSE06": 6.08, "DD-r²SCAN": 5.82, "HISS": 5.34, "r²SCAN": 5.87}, "longest_move_of_an_atom_Å": {"HSE06": 0.46, "DD-r²SCAN": 0.45, "HISS": 0.57, "r²SCAN": 0.45}, "part_of_each_relaxation_energy_from_ions_beyond_the_cell_eV": 0.01, "states": [{"charge": 1, "net_spin_μB": 0, "structure_in_HSE06": "One B lies 0.87 Å from a 4-fold site of Ga, with 1 O at 1.31 Å and 2 As at 2.14 Å. One O lies between the sites, with 1 B at 1.31 Å and 1 Ga at 1.97 Å. A 4-fold site of As is empty, 2.23 Å from the B and 1.15 Å from the O. Those two atoms are 1.31 Å apart.", "relaxation_energy_eV": {"HSE06": 0.62, "DD-r²SCAN": 0.59, "HISS": 0.64, "r²SCAN": 0.54}, "phonon_energy_meV": {"HSE06": 12, "DD-r²SCAN": 12, "HISS": 14, "r²SCAN": 12}, "Huang_Rhys_factor": {"HSE06": 51.0, "DD-r²SCAN": 47.0, "HISS": 46.0, "r²SCAN": 45.0}}, {"charge": 0, "net_spin_μB": 1, "structure_in_HSE06": "One B lies 0.90 Å from a 4-fold site of Ga, with 1 O at 1.31 Å and 2 As at 2.13 Å. One O lies between the sites, with 1 B at 1.31 Å and 1 Ga at 1.96 Å. A 4-fold site of As is empty, 2.30 Å from the B and 1.25 Å from the O. Those two atoms are 1.31 Å apart.", "relaxation_energy_eV": {"HSE06": 0.41, "DD-r²SCAN": 0.42, "HISS": 0.43, "r²SCAN": 0.39}, "phonon_energy_meV": {"HSE06": 10, "DD-r²SCAN": 11, "HISS": 14, "r²SCAN": 10}, "Huang_Rhys_factor": {"HSE06": 38.0, "DD-r²SCAN": 37.0, "HISS": 31.0, "r²SCAN": 37.0}}], "electron_capture": {"reaction": "B_Ga–O_As(+1) + e⁻ → B_Ga–O_As(0)", "centre": "attractive", "energy_released_eV": {"HSE06": 0.34, "DD-r²SCAN": 0.42, "HISS": 0.52, "r²SCAN": 0.26}, "barrier_on_the_curves_eV": {"HSE06": 0.0, "DD-r²SCAN": 0.0, "HISS": 0.02, "r²SCAN": 0.02}, "Marcus's_barrier_eV": {"HSE06": 0.01, "DD-r²SCAN": 0.0, "HISS": 0.0, "r²SCAN": 0.02}, "emitted_light_eV": {"HISS": 0.09}, "absorbed_light_that_frees_the_carrier_eV": {"HSE06": 0.97, "DD-r²SCAN": 1.0, "HISS": 1.17, "r²SCAN": 0.8}, "direct_multiphonon_cross_section_at_300_K_cm²": {"HSE06": 2.9e-13, "DD-r²SCAN": 3.8e-13, "r²SCAN": 1.2e-13}, "its_range_among_the_hybrids_in_decades": 0.1, "in_HSE06": {"coupling_eV_per_u½Å": 0.031, "coupling_taken_at": "B_Ga–O_As(0)", "Sommerfeld_factor_at_300_K": 3.2, "coefficient_at_300_K_cm³_per_s": 1.4e-05, "cross_section_cm²": {"150 K": 6.6e-13, "450 K": 1.8e-13}, "its_activation_energy_near_300_K_eV": -0.03}}, "hole_capture": {"reaction": "B_Ga–O_As(0) + h⁺ → B_Ga–O_As(+1)", "centre": "neutral", "energy_released_eV": {"HSE06": 1.01, "DD-r²SCAN": 0.93, "HISS": 1.2, "r²SCAN": 0.69}, "barrier_rests_on_an_extended_curve_in": "HSE06, DD-r²SCAN, HISS and r²SCAN", "barrier_on_the_curves_eV": {"HSE06": 0.05, "DD-r²SCAN": 0.05, "HISS": 0.13, "r²SCAN": 0.01}, "Marcus's_barrier_eV": {"HSE06": 0.12, "DD-r²SCAN": 0.09, "HISS": 0.2, "r²SCAN": 0.03}, "emitted_light_eV": {"HSE06": 0.38, "DD-r²SCAN": 0.35, "HISS": 0.55, "r²SCAN": 0.15}, "its_width_at_0_K_eV": {"HSE06": 0.21, "DD-r²SCAN": 0.2, "HISS": 0.22}, "absorbed_light_that_frees_the_carrier_eV": {"HISS": 1.63}, "direct_multiphonon_cross_section_at_300_K_cm²": {"HSE06": 3.7e-15, "DD-r²SCAN": 4e-15}, "its_range_among_the_hybrids_in_decades": 0.0, "in_HSE06": {"coupling_eV_per_u½Å": 0.034, "coupling_taken_at": "B_Ga–O_As(0)", "Sommerfeld_factor_at_300_K": 1.0, "coefficient_at_300_K_cm³_per_s": 5.6e-08, "cross_section_cm²": {"150 K": 1.2e-15, "450 K": 4.8e-15}, "its_activation_energy_near_300_K_eV": 0.03}}, "agreement_between_methods": {"the_level_lies": {"in the gap's upper half": "HSE06, DD-r²SCAN, HISS and r²SCAN"}, "the_lower_barrier_on_the_curves_is": {"neither, within 0.05 eV or both too high": "HSE06 and r²SCAN", "the electron's": "DD-r²SCAN and HISS"}, "the_electron's_capture_is": {"not inverted": "HSE06, DD-r²SCAN and r²SCAN", "inverted": "HISS"}, "the_hole's_capture_is": {"inverted": "HSE06, DD-r²SCAN, HISS and r²SCAN"}, "range_of_λ_among_the_hybrids_as_percent_of_its_mean": 7}, "atoms_in_HSE06": {"orbital_that_takes_the_carrier": "By Löwdin's projections at x = 0.5 and one k-point, which can make like atoms differ, it has 28% on Ga2 (mostly p) and 27% on Ga3 (mostly p), and 16% on the half of the atoms that is furthest from the defect.", "bonds_and_near_distances_that_change_most_Å_from_+1_to_0": ["Ga2–As5 2.395 → 2.469", "Ga3–As4 2.395 → 2.468", "Ga2–As7 2.392 → 2.428", "Ga3–As6 2.392 → 2.427", "Ga2–As8 2.399 → 2.432", "Ga3–As9 2.399 → 2.431"], "columns": "atom | place at x = 0, in Å from the defect's middle | move to x = 1, in Å | moments at x = 0 and 1, in μB | Bader charges likewise", "nearest_atoms": ["B1 | 0.85 -0.56 0.56 | 0.07 -0.01 0.01 | 0.00 0.01 | 1.23 1.23", "O1 | 0.14 0.23 -0.23 | 0.10 0.00 0.00 | 0.00 0.03 | -1.55 -1.56", "Ga1 | 0.62 1.58 -1.58 | 0.00 0.00 0.00 | 0.00 0.02 | 1.09 1.09", "As1 | 1.78 0.24 2.31 | 0.03 -0.01 0.02 | 0.00 0.00 | -0.66 -0.67", "As2 | 1.78 -2.31 -0.24 | 0.03 -0.02 0.01 | 0.00 0.00 | -0.66 -0.67", "Ga2 | -2.71 -1.38 -2.01 | 0.16 0.32 0.30 | 0.00 0.25 | 0.78 0.66", "Ga3 | -2.71 2.01 1.38 | 0.16 -0.29 -0.31 | 0.00 0.24 | 0.78 0.66", "As3 | -0.84 -2.32 2.32 | 0.00 0.00 0.00 | 0.00 0.01 | -0.71 -0.71", "As4 | -0.96 3.19 2.52 | -0.05 -0.09 -0.10 | 0.00 0.01 | -0.80 -0.80", "As5 | -0.96 -2.52 -3.19 | -0.05 0.10 0.09 | 0.00 0.01 | -0.80 -0.80", "As6 | -3.85 0.26 2.55 | 0.00 0.00 -0.02 | 0.00 0.04 | -0.80 -0.80", "As7 | -3.85 -2.55 -0.26 | 0.01 0.02 -0.01 | 0.00 0.04 | -0.80 -0.80", "As8 | -3.88 0.36 -3.19 | -0.01 0.00 0.01 | 0.00 0.05 | -0.81 -0.81", "As9 | -3.88 3.19 -0.36 | -0.01 -0.01 0.00 | 0.00 0.05 | -0.81 -0.81"]}, "curves_in_HSE06": {"columns": "x | Q in u½Å | the cell's energy in eV above its own minimum, of B_Ga–O_As(+1) | of B_Ga–O_As(0). Brackets mark a point that the curve leaves out, as one charge's electrons are changing their state there or before it, and a dash one that wasn't obtained.", "points": ["-1.97 | -12.00 | 2.589 | –", "-1.45 | -8.82 | 1.400 | –", "-0.96 | -5.82 | 0.604 | (0.980)", "-0.47 | -2.85 | 0.144 | (0.664)", "0.00 | 0.00 | 0.000 | 0.392", "0.25 | 1.52 | 0.040 | 0.239", "0.50 | 3.04 | 0.158 | 0.113", "0.75 | 4.56 | 0.351 | 0.029", "1.00 | 6.08 | 0.610 | 0.000", "1.55 | 9.43 | (1.263) | 0.148", "2.12 | 12.89 | (1.559) | (0.421)", "2.77 | 16.83 | – | (1.017)", "3.27 | 19.89 | – | (3.571)"]}, "host_crystal": {"primitive_cell_Å": ["2.8340 -2.8341 0.0000", "-2.8340 0.0000 -2.8340", "2.8340 2.8341 0.0000"], "supercell_matrix": [[3, 6, 3], [3, 0, 3], [3, 0, -3]], "nearest_image_Å": 17, "means_over_directions_in_r²SCAN": {"optical_permittivity": 11.67, "static_permittivity": 13.6, "mean_longitudinal_optical_phonon_meV": 36}, "masses_of_one_band_and_valley_in_HSE06": {"electron": {"density_of_states": 0.061, "harmonic_mean": 0.061}, "hole": {"density_of_states": 0.58, "harmonic_mean": 0.13}}}, "notes_on_the_results": {"notes_with_values_in_HSE06_unless_they_name_another_method": ["In B_Ga–O_As(+1), O has left its site.", "This B_Ga–O_As(0) lies 0.03 eV above the lowest that was found at that charge, though at one k-point that may only reflect how it's turned. The level between the two charges' lowest states is at 0.98 eV from the valence band's edge.", "In B_Ga–O_As(0), O has left its site.", "B_Ga–O_As(0) is never the lowest charge (a negative U), by at least 0.30 eV: +1 and -1 are equal at 0.68 eV from the valence band's edge.", "In HISS an atom ended over 0.25 Å from its start, so the values are for another structure than HSE06's.", "In this host bonds that should be equal can come out slightly unequal. "]}, "run_times": ["HSE06 relaxation and search for lower electronic states in our DFT code, 3 runs (216 atoms): 47 to 68 s each on one H100.", "HSE06 in our DFT code: both charges' relaxations, the points of both curves, and the searches for lower electronic states (216 atoms): 472 s on one H100.", "HSE06 relaxation of the perfect supercell, and band edges in the primitive cell, in our DFT code (216 atoms): 16 s on one H100.", "HSE06 electron–phonon couplings with the band edges in our DFT code (216 atoms): 535 s on one H100.", "DD-r²SCAN in our DFT code: both charges' relaxations, the points of both curves, and the searches for lower electronic states (216 atoms): 522 s on one H100.", "DD-r²SCAN relaxation of the perfect supercell, and band edges in the primitive cell, in our DFT code (216 atoms): 33 s on one H100.", "HISS in our DFT code: both charges' relaxations, the points of both curves, and the searches for lower electronic states (216 atoms): 673 s on one H100.", "HISS relaxation of the perfect supercell, and band edges in the primitive cell, in our DFT code (216 atoms): 32 s on one H100.", "r²SCAN in our DFT code: both charges' relaxations, the points of both curves, and the searches for lower electronic states (216 atoms): 3,242 s on 32 vCPUs (AMD EPYC 9755).", "r²SCAN relaxation of the perfect supercell, and band edges in the primitive cell, in our DFT code (216 atoms): 182 s on 32 vCPUs (Intel Xeon)."]}